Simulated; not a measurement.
{"formula": "Dy3CoAlS7", "space_group": "P6_3", "property": "relaxed structure and formation energy", "method": {"name": "r²SCAN", "program": "our DFT code", "known_error": "On compounds of trivalent lanthanides with 4f in the core in our tests, it missed measured volumes by 1.5% and five formation enthalpies by 0.1 eV per atom on average. Its competing phases and elements may have used one too. Put on one zero, their energies agreed within 0.13 meV per atom in nine of ten, but about one magnetic run in fifty ended in another state."}, "notes": ["A learned potential took the relaxation's first steps, and DFT finished it. No distortion of lower symmetry was looked for, except any that an order of spins or orbitals brings, so the crystal may be unstable against one.", "The hull is built from a list of measured and predicted phases of these elements, in the same method. Most of those were relaxed by a learned potential and then loosely by DFT, which in a few left the potential's cell as it was.", "A label such as S1 counts that element's sites, in the structure's order.", "Our list of phases has no other structure of this formula, so none was compared.", "Dy is calculated as trivalent, with its 4f electrons held in the core, so their moment and levels are left out. Its PAW file is pslibrary's, regenerated with an added f projector that was set by agreement with VASP.", "Holding 4f in the core leaves false steps in formation energy from one lanthanide to the next. The energy above the hull mostly cancels these steps. A frozen 4f shell overstates the lanthanides' contraction. In our r²SCAN tests against measured cells, insulators' volumes were typically 2% too large with Pr or Nd and 1 to 2% too small with Dy to Tm, against 0.5% too large with Y, La or Lu.", "Its gap is called direct or indirect in the zone of the magnetic cell, which is twice as large as the crystal's primitive cell and folds its bands.", "r²SCAN can choose the wrong magnetic order, or give one to a crystal that really has none."], "caution": "Some of these results are doubtful; see the notes after them.", "values": {"formation_energy_eV_per_atom": -1.839, "energy_above_hull_meV_per_atom": 27, "band_gap_eV": 0.65, "gap_is_direct": true, "least_direct_gap_eV": 0.65, "density_g_per_cm3": 5.44, "volume_Å3_per_atom": 20.28, "magnetic_order_without_4f_moments": "antiferromagnetic", "kind_of_order_is_decided_in_this_method": false, "net_moment_without_4f_moments_μB_per_formula_unit": 0.0, "dimensions_of_bonding": 3, "is_polar": true, "nearest_neighbours_Å": {"Al–S": 2.23, "Co–S": 2.43, "Dy–S": 2.74}, "neighbours": {"Dy": "7 S at 2.74 to 3.00 Å [2 more S at 3.83 Å]", "Co": "6 S (3 at 2.43 and 3 at 2.55 Å) [CoS₆ octahedron, angles 84 to 94°]", "Al": "4 S (1 at 2.23 and 3 at 2.24 Å) [AlS₄ tetrahedron, angles 103 to 115°]", "S1": "1 Al at 2.23 Å and 3 Dy at 2.74 Å", "S2": "1 Al at 2.24 Å and 3 Dy (1 at 2.76, 1 at 2.83 and 1 at 3.00 Å)", "S3": "2 Co at 2.43 and 2.55 Å and 3 Dy (1 at 2.76, 1 at 2.77 and 1 at 2.86 Å)"}, "shortest_distances_of_other_pairs_Å": {"Co–Co": 3.07, "Dy–Co": 3.32, "Dy–Al": 3.56}, "lowest_mixture_of_other_formulas": [{"formula": "Dy3AlS6", "space_group": "Cmc2_1", "share_of_atoms": 0.833, "formation_energy_eV_per_atom": -2.137, "structure_is_by_analogy": true}, {"formula": "CoS", "space_group": "F-43m", "share_of_atoms": 0.167, "formation_energy_eV_per_atom": -0.51, "structure_is_from": "our own calculations"}], "energy_above_that_mixture_meV_per_atom": 27}, "structure": {"cell": {"a": 9.568, "c": 6.14}, "sites": [["Dy", "6c", 0.1558, 0.3776, 0], ["Co", "2a", 0, 0, 0.3279], ["Al", "2b", "1/3", "2/3", 0.4256], ["S", "2b", "1/3", "2/3", 0.7885], ["S", "6c", 0.0902, 0.5683, 0.2709], ["S", "6c", 0.1026, 0.2358, 0.5924]], "relaxed_in": "r²SCAN", "before_relaxation": {"source": "a calculated one from the Materials Project", "space_group": "P6_3", "cell": {"a": 9.553, "c": 6.157}, "sites": [["Dy", "6c", 0.1483, 0.3735, 0], ["Co", "2a", 0, 0, 0.3465], ["Al", "2b", "1/3", "2/3", 0.4259], ["S", "2b", "1/3", "2/3", 0.7885], ["S", "6c", 0.0899, 0.5735, 0.2698], ["S", "6c", 0.0926, 0.2229, 0.5988]]}}, "notes_on_the_results": {"notes": ["Its opposed spins lie so far apart that its lead over parallel ones probably comes from another filling of the orbitals, and not from their coupling, so the kind of order isn't decided.", "Through its 7 S, Dy shares a face with 1 Co, edges with 4 Dy, 1 Co and 1 Al, and corners with 6 Dy, 1 Co and 2 Al. Through its 6 S, Co shares faces with 3 Dy and 2 Co, edges with 3 Dy, and corners with 3 Dy. Through its 4 S, Al shares edges with 3 Dy, and corners with 6 Dy.", "The formation energy is relative to hcp Dy (taken without spin, though weak 5d moments would lower that metal by about 20 meV per atom in r²SCAN with 4f frozen), ferromagnetic fcc Co (lower in r²SCAN than its usual form), fcc Al and orthorhombic S₈.", "In its magnetic order, a distortion shifts atoms by up to 0.02 Å, which is averaged out in the structure that is given.", "Without a U, the gap in r²SCAN of a compound with moments on an open d shell can be several times too narrow."]}, "run_times": {"relaxation_and_ground_state": ["The learned potential PET-OMat, first guess at the structure, which DFT may not use (24 atoms): 11 s on 4 vCPUs (AMD EPYC).", "Our DFT code, r²SCAN single point (24 atoms, 36 k-points, spin-polarised): 55 s on 4 vCPUs (AMD EPYC).", "Our DFT code, r²SCAN single point, 22 runs: from 13 s (24 atoms, 175 k-points, light settings) to 11 min (48 atoms, 144 k-points, spin-polarised, light settings) on 16 vCPUs (AMD EPYC), summing to 30 min.", "Our DFT code, r²SCAN relaxation, 5 runs (spin-polarised): from 43 s (24 atoms, 45 k-points, 6 steps) to 3.9 min (48 atoms, 24 k-points, 13 steps) on 16 vCPUs (AMD EPYC), summing to 9.1 min.", "Our DFT code, r²SCAN single point, 2 runs (spin-polarised, light settings): 77 s (24 atoms, 175 k-points) and 3.4 min (48 atoms, 126 k-points) on 16 vCPUs (AMD EPYC).", "Our DFT code, r²SCAN relaxation, 2 runs (24 atoms, spin-polarised): 2.6 min (96 k-points, 2 steps) and 5.9 min (45 k-points, 10 steps) on 16 vCPUs (AMD EPYC).", "Our DFT code, r²SCAN single point with band energies, 2 runs (48 atoms, 40 k-points, spin-polarised): 96 s (bands at 21 k-points) and 2.6 min (bands at 56 k-points) on 16 vCPUs (AMD EPYC).", "Together these used 15 vCPU-hours."]}}